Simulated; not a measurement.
{"material": "amorphous Ga₁O₁.₂₉N₀.₁₄ on Si", "family": "amorphous insulators on silicon, germanium and other cubic channels", "design": {"channel": "Si", "host": "Ga", "guest": null, "share": 0.3, "nitrogen": 0.1}, "what": "one periodic stack of amorphous Ga₁O₁.₂₉N₀.₁₄ and Si(001), with two interfaces", "formula": "Ga58N10O88Si88", "method": "A stack is periodic, with two abrupt interfaces on Si(001), and has no native oxide, interlayer, hydrogen or fixed charge. The insulator has just enough extra anions to take the electrons of the faces' cut bonds. The insulator was melted and quenched between the faces by the learned potential PET-MAD, with every mass set to 25 u, under restraints that keep the channel whole, its back bonds free of anions, the anions apart and the film unpolarised. Then r²SCAN relaxed it for up to about eight steps at one k-point, with the channel's inner planes held, and lined up the two sides by the potentials at their atoms. The insulator's edges are medians over 6 cells of the glass alone, which PET-MAD quenched and r²SCAN relaxed. They are from PBE0 with 1/ε∞ of exact exchange, in one snapshot of PET-MAD's zero-point and 300 K vibrations. The channel's edges are HSE06's at r²SCAN's lattice, with the valence edge raised as spin–orbit coupling raises r²SCAN's. The code is our DFT code, but for the channel's lattice and spin–orbit shift and the glass's ε∞, which are VASP's.", "check_against_measurements": {"summary": "This method failed its check, against internal photoemission from one group on 12 channels and photoemission from seven groups on silicon. Between channels, a change in the insulator's conduction edge over the channel's valence edge was 0.68 eV off (root mean square), where 0.5 was allowed and predicting no change gives 0.70. A change of insulator was 0.69 eV off for electrons, against 0.64, and 0.87 for holes, against 0.92. Without silica, both were about twice as far off as predicting no change. Against internal photoemission, the conduction edges of insulators other than silica lay 0.5 eV too low on silicon, on average, and 0.5 eV too high on germanium. Barriers for holes were 0.7 eV too high on average, and Al₂O₃'s and HfO₂'s on silicon 0.9 to 2.3 eV too high. Nine of the alloy channels weren't compared, SiGe among them. The channel's gap, which the barrier for electrons subtracts, is unchecked, as are the density, the permittivity and the bonds.", "properties": {}}, "caveats": ["The potential feels no long-range field, and it sets where the ions near the interface end up, and so the interface's dipole. Melting eight pairs again in r²SCAN moved their mean barriers by up to 0.7 eV, and the standard errors leave that out.", "A stack has a gap if r²SCAN gives it over 0.3 eV at its one k-point. The others are averaged in, and the mean is unsound if they are the majority.", "By our own rule, a cell is partly crystallised if its cations' strongest Bragg peak is over half a perfect crystal's. Glassy ones have 0.15 to 0.4 of it, and some lie between.", "The hybrid's gaps of these glasses can miss those of real films by about 2 eV either way. Silica's is 9.9 eV against a measured 8.9 (Afanas'ev and Stesmans, 2000)."], "this_stack": {"electron_barrier_ev": null, "hole_barrier_ev": null, "r2scan_gap_at_one_k_point_ev": 0.038}, "mean_of_all_stacks": {"electron_barrier_ev": null, "hole_barrier_ev": null, "percent_with_a_gap": 10.0}, "partly_crystallised": false, "strongest_bragg_peak_of_the_cations": 0.148, "mean_atom_of_the_channel_faces": {"bonds_to_insulator_anions": 2.0, "bonds_to_insulator_cations": 0.0, "bonds_along_the_face": 0.0, "share_with_under_four_bonds": 0.0}, "largest_force_left_ev_angstrom": 0.038, "quench_ps": 15.0, "structure_from_learned_potential": {"lattice_angstrom": [[10.88, 0.0, 0.0], [0.0, 10.88, 0.0], [0.0, 0.0, 32.481]], "sites_fractional": [["Si", 0.9725, 0.9757, 0.426], ["Si", 0.2733, 0.2738, 0.4201], ["Si", 0.0185, 0.519, 0.4172], ["Si", 0.226, 0.7271, 0.4208], ["Si", 0.5249, 0.035, 0.4263], ["Si", 0.739, 0.2356, 0.4127], ["Si", 0.4956, 0.4681, 0.4215], ["Si", 0.7517, 0.7773, 0.4297], ["Si", 0.1284, 0.376, 0.3768], ["Si", 0.375, 0.1243, 0.3799], ["Si", 0.1185, 0.8738, 0.3806], ["Si", 0.3819, 0.6224, 0.3818], ["Si", 0.6239, 0.3721, 0.3729], ["Si", 0.8813, 0.1169, 0.3774], ["Si", 0.6204, 0.88, 0.3822], ["Si", 0.8645, 0.6317, 0.3821], ["Si", 0.0021, 0.2486, 0.3359], ["Si", 0.2476, 0.9984, 0.3379], ["Si", 0.9951, 0.7494, 0.337], ["Si", 0.255, 0.5031, 0.336], ["Si", 0.4958, 0.2454, 0.3343], ["Si", 0.748, 0.9974, 0.3363], ["Si", 0.5005, 0.7512, 0.3382], ["Si", 0.7513, 0.5045, 0.3359], ["Si", 0.125, 0.125, 0.2931], ["Si", 0.375, 0.375, 0.2931], ["Si", 0.125, 0.625, 0.2931], ["Si", 0.375, 0.875, 0.2931], ["Si", 0.625, 0.125, 0.2931], ["Si", 0.875, 0.375, 0.2931], ["Si", 0.625, 0.625, 0.2931], ["Si", 0.875, 0.875, 0.2931], ["Si", 0.0, 0.0, 0.2512], ["Si", 0.25, 0.25, 0.2512], ["Si", 0.0, 0.5, 0.2512], ["Si", 0.25, 0.75, 0.2512], ["Si", 0.5, 0.0, 0.2512], ["Si", 0.75, 0.25, 0.2512], ["Si", 0.5, 0.5, 0.2512], ["Si", 0.75, 0.75, 0.2512], ["Si", 0.125, 0.375, 0.2093], ["Si", 0.375, 0.125, 0.2093], ["Si", 0.125, 0.875, 0.2093], ["Si", 0.375, 0.625, 0.2093], ["Si", 0.625, 0.375, 0.2093], ["Si", 0.875, 0.125, 0.2093], ["Si", 0.625, 0.875, 0.2093], ["Si", 0.875, 0.625, 0.2093], ["Si", 0.0, 0.25, 0.1675], ["Si", 0.25, 0.0, 0.1675], ["Si", 0.0, 0.75, 0.1675], ["Si", 0.25, 0.5, 0.1675], ["Si", 0.5, 0.25, 0.1675], ["Si", 0.75, 0.0, 0.1675], ["Si", 0.5, 0.75, 0.1675], ["Si", 0.75, 0.5, 0.1675], ["Si", 0.125, 0.125, 0.1256], ["Si", 0.375, 0.375, 0.1256], ["Si", 0.125, 0.625, 0.1256], ["Si", 0.375, 0.875, 0.1256], ["Si", 0.625, 0.125, 0.1256], ["Si", 0.875, 0.375, 0.1256], ["Si", 0.625, 0.625, 0.1256], ["Si", 0.875, 0.875, 0.1256], ["Si", 0.0068, 0.992, 0.0836], ["Si", 0.2482, 0.2573, 0.0839], ["Si", 0.9999, 0.4979, 0.0834], ["Si", 0.2529, 0.7514, 0.0834], ["Si", 0.5002, 0.0033, 0.0816], ["Si", 0.7507, 0.2475, 0.0804], ["Si", 0.5075, 0.4937, 0.0834], ["Si", 0.7448, 0.7528, 0.0851], ["Si", 0.1307, 0.385, 0.0394], ["Si", 0.3775, 0.1401, 0.0417], ["Si", 0.1409, 0.8791, 0.0383], ["Si", 0.3835, 0.6251, 0.0453], ["Si", 0.6323, 0.3794, 0.0357], ["Si", 0.8768, 0.1091, 0.0417], ["Si", 0.6265, 0.8755, 0.0402], ["Si", 0.8646, 0.6206, 0.0457], ["Si", 0.0232, 0.2238, 0.0067], ["Si", 0.2469, 0.0415, 0.9953], ["Si", 0.9842, 0.7551, 0.0092], ["Si", 0.2755, 0.5068, 0.9975], ["Si", 0.4717, 0.2869, 0.9966], ["Si", 0.7789, 0.9586, 0.9952], ["Si", 0.5165, 0.7313, 0.0011], ["Si", 0.7345, 0.5326, 0.9923], ["Ga", 0.8935, 0.8317, 0.7518], ["O", 0.6085, 0.3352, 0.6009], ["O", 0.3726, 0.944, 0.6029], ["Ga", 0.8111, 0.9562, 0.5704], ["O", 0.2623, 0.7567, 0.6835], ["O", 0.9375, 0.9752, 0.7837], ["O", 0.5972, 0.4443, 0.8813], ["Ga", 0.0975, 0.9592, 0.5723], ["Ga", 0.6017, 0.2892, 0.9019], ["O", 0.9207, 0.284, 0.9786], ["N", 0.1099, 0.5618, 0.5346], ["Ga", 0.0143, 0.6801, 0.5655], ["O", 0.4163, 0.1054, 0.8009], ["Ga", 0.4957, 0.3297, 0.5568], ["O", 0.4917, 0.6323, 0.648], ["Ga", 0.7521, 0.8679, 0.9018], ["O", 0.4624, 0.8794, 0.8353], ["Ga", 0.1019, 0.0335, 0.8006], ["Ga", 0.5566, 0.2508, 0.648], ["O", 0.8279, 0.9209, 0.6294], ["Ga", 0.1917, 0.3367, 0.7908], ["Ga", 0.012, 0.4979, 0.8645], ["O", 0.9833, 0.0834, 0.8852], ["Ga", 0.8063, 0.0832, 0.7745], ["Ga", 0.566, 0.1035, 0.5187], ["Ga", 0.8038, 0.0398, 0.6684], ["O", 0.2923, 0.2492, 0.7489], ["Ga", 0.373, 0.6119, 0.6886], ["O", 0.5245, 0.6344, 0.8121], ["O", 0.7895, 0.5303, 0.6082], ["O", 0.4564, 0.0318, 0.7157], ["N", 0.1464, 0.9069, 0.8418], ["O", 0.9451, 0.1371, 0.6767], ["Ga", 0.4598, 0.6225, 0.5839], ["O", 0.9528, 0.0387, 0.5616], ["O", 0.0528, 0.2732, 0.527], ["Ga", 0.9361, 0.7988, 0.65], ["O", 0.3323, 0.027, 0.9541], ["Ga", 0.2414, 0.7109, 0.5167], ["O", 0.8457, 0.5599, 0.8548], ["O", 0.1637, 0.8469, 0.9284], ["Ga", 0.2203, 0.4935, 0.5751], ["Ga", 0.5466, 0.9235, 0.5932], ["O", 0.4408, 0.7865, 0.9625], ["O", 0.0821, 0.6529, 0.8748], ["O", 0.7911, 0.2995, 0.4535], ["O", 0.8612, 0.7611, 0.564], ["Ga", 0.17, 0.8854, 0.709], ["Ga", 0.0229, 0.2352, 0.5815], ["O", 0.6141, 0.2759, 0.5189], ["Ga", 0.5689, 0.4116, 0.7275], ["O", 0.2228, 0.48, 0.7534], ["Ga", 0.0808, 0.2275, 0.8689], ["O", 0.2334, 0.0225, 0.6809], ["Ga", 0.8184, 0.1206, 0.8736], ["O", 0.7017, 0.1765, 0.6683], ["O", 0.4671, 0.3302, 0.6902], ["O", 0.2057, 0.0479, 0.5383], ["Ga", 0.3812, 0.5441, 0.7885], ["O", 0.7985, 0.1952, 0.8216], ["O", 0.7813, 0.7033, 0.6704], ["Ga", 0.0182, 0.7836, 0.8406], ["Ga", 0.7522, 0.3266, 0.7881], ["N", 0.0192, 0.362, 0.8965], ["Ga", 0.8834, 0.3566, 0.931], ["O", 0.5654, 0.9288, 0.6523], ["Ga", 0.9979, 0.433, 0.512], ["O", 0.7311, 0.9645, 0.9478], ["Ga", 0.4562, 0.2657, 0.818], ["Ga", 0.5512, 0.0301, 0.8331], ["Ga", 0.1245, 0.138, 0.4968], ["O", 0.7746, 0.9615, 0.7194], ["O", 0.0266, 0.0365, 0.4672], ["O", 0.0911, 0.889, 0.627], ["O", 0.8246, 0.4306, 0.5297], ["O", 0.5632, 0.7928, 0.7191], ["O", 0.8186, 0.2313, 0.7446], ["O", 0.7635, 0.2399, 0.9093], ["O", 0.3689, 0.3925, 0.9862], ["O", 0.4254, 0.1769, 0.5479], ["O", 0.251, 0.591, 0.9571], ["Ga", 0.5935, 0.6763, 0.7601], ["O", 0.2552, 0.4937, 0.6724], ["Ga", 0.8362, 0.2831, 0.6897], ["O", 0.4184, 0.1592, 0.6326], ["N", 0.5752, 0.4988, 0.4657], ["O", 0.8653, 0.8749, 0.44], ["O", 0.151, 0.2849, 0.6826], ["O", 0.029, 0.6624, 0.6263], ["O", 0.4999, 0.2353, 0.9489], ["Ga", 0.5571, 0.6422, 0.4964], ["O", 0.6044, 0.7581, 0.5982], ["O", 0.9366, 0.4326, 0.679], ["O", 0.6239, 0.6355, 0.9847], ["Ga", 0.8402, 0.6086, 0.7997], ["N", 0.9864, 0.7077, 0.7879], ["O", 0.7503, 0.7383, 0.7737], ["O", 0.678, 0.7422, 0.4721], ["O", 0.0756, 0.4649, 0.8131], ["O", 0.2092, 0.9666, 0.7587], ["O", 0.7043, 0.4147, 0.6904], ["O", 0.0024, 0.8347, 0.7045], ["O", 0.1313, 0.801, 0.5512], ["Ga", 0.5184, 0.73, 0.8591], ["O", 0.1267, 0.1309, 0.985], ["Ga", 0.6082, 0.7588, 0.661], ["O", 0.968, 0.4642, 0.4595], ["O", 0.2224, 0.2216, 0.4627], ["Ga", 0.0315, 0.7355, 0.922], ["Ga", 0.7303, 0.6589, 0.5756], ["Ga", 0.7008, 0.3944, 0.4875], ["Ga", 0.095, 0.4287, 0.6573], ["Ga", 0.4053, 0.0092, 0.6602], ["N", 0.6514, 0.006, 0.5584], ["O", 0.4118, 0.691, 0.5294], ["Ga", 0.3155, 0.1006, 0.5819], ["O", 0.347, 0.3961, 0.8176], ["O", 0.4985, 0.0195, 0.4752], ["O", 0.893, 0.8613, 0.9902], ["N", 0.4737, 0.5584, 0.7366], ["O", 0.2839, 0.6434, 0.5994], ["Ga", 0.77, 0.3752, 0.5819], ["O", 0.7703, 0.4838, 0.772], ["Ga", 0.3371, 0.0866, 0.7521], ["O", 0.1247, 0.6193, 0.4292], ["O", 0.8771, 0.2699, 0.6056], ["O", 0.3878, 0.4543, 0.5697], ["O", 0.1469, 0.1357, 0.6069], ["Ga", 0.2948, 0.8137, 0.835], ["O", 0.3816, 0.3727, 0.4322], ["O", 0.0143, 0.6651, 0.9705], ["O", 0.2196, 0.1377, 0.8941], ["O", 0.9148, 0.8203, 0.8887], ["Ga", 0.1338, 0.9888, 0.8952], ["O", 0.6083, 0.5744, 0.5489], ["O", 0.7098, 0.9889, 0.8639], ["Ga", 0.8021, 0.5345, 0.665], ["O", 0.6595, 0.7231, 0.8901], ["Ga", 0.2973, 0.3507, 0.7038], ["O", 0.6356, 0.1356, 0.4272], ["Ga", 0.7178, 0.5531, 0.8955], ["Ga", 0.3824, 0.1397, 0.9137], ["Ga", 0.1251, 0.5976, 0.7815], ["O", 0.1128, 0.3917, 0.6027], ["Ga", 0.6018, 0.9544, 0.732], ["O", 0.2618, 0.7762, 0.4662], ["Ga", 0.1892, 0.7474, 0.6297], ["N", 0.112, 0.1991, 0.8129], ["Ga", 0.3057, 0.736, 0.9347], ["N", 0.7893, 0.4982, 0.9447], ["O", 0.58, 0.3221, 0.7785], ["Ga", 0.1121, 0.1319, 0.6632], ["N", 0.5041, 0.1772, 0.8694], ["O", 0.6467, 0.0184, 0.783], ["O", 0.3582, 0.7193, 0.8804], ["O", 0.2713, 0.6815, 0.7977]]}, "structure_after_r2scan": {"lattice_angstrom": [[10.88, 0.0, 0.0], [0.0, 10.88, 0.0], [0.0, 0.0, 32.481]], "sites_fractional": [["Si", 0.9712, 0.9766, 0.4243], ["Si", 0.271, 0.276, 0.4196], ["Si", 0.0165, 0.5205, 0.4162], ["Si", 0.2248, 0.7271, 0.4191], ["Si", 0.5221, 0.0368, 0.425], ["Si", 0.7375, 0.2363, 0.4123], ["Si", 0.4935, 0.4694, 0.4203], ["Si", 0.7501, 0.7787, 0.4283], ["Si", 0.1259, 0.3762, 0.3762], ["Si", 0.3722, 0.1254, 0.3794], ["Si", 0.1175, 0.8749, 0.3796], ["Si", 0.3813, 0.6232, 0.3807], ["Si", 0.6232, 0.3735, 0.3723], ["Si", 0.8803, 0.1185, 0.3767], ["Si", 0.6183, 0.881, 0.3813], ["Si", 0.862, 0.6328, 0.3815], ["Si", 0.0017, 0.2484, 0.3355], ["Si", 0.2471, 0.9985, 0.3373], ["Si", 0.9943, 0.749, 0.337], ["Si", 0.254, 0.5023, 0.336], ["Si", 0.4957, 0.2452, 0.3345], ["Si", 0.7476, 0.9978, 0.3363], ["Si", 0.5005, 0.7511, 0.3375], ["Si", 0.7512, 0.5044, 0.3356], ["Si", 0.125, 0.125, 0.2931], ["Si", 0.375, 0.375, 0.2931], ["Si", 0.125, 0.625, 0.2931], ["Si", 0.375, 0.875, 0.2931], ["Si", 0.625, 0.125, 0.2931], ["Si", 0.875, 0.375, 0.2931], ["Si", 0.625, 0.625, 0.2931], ["Si", 0.875, 0.875, 0.2931], ["Si", 0.0, 0.0, 0.2512], ["Si", 0.25, 0.25, 0.2512], ["Si", 0.0, 0.5, 0.2512], ["Si", 0.25, 0.75, 0.2512], ["Si", 0.5, 0.0, 0.2512], ["Si", 0.75, 0.25, 0.2512], ["Si", 0.5, 0.5, 0.2512], ["Si", 0.75, 0.75, 0.2512], ["Si", 0.125, 0.375, 0.2093], ["Si", 0.375, 0.125, 0.2093], ["Si", 0.125, 0.875, 0.2093], ["Si", 0.375, 0.625, 0.2093], ["Si", 0.625, 0.375, 0.2093], ["Si", 0.875, 0.125, 0.2093], ["Si", 0.625, 0.875, 0.2093], ["Si", 0.875, 0.625, 0.2093], ["Si", 0.0, 0.25, 0.1675], ["Si", 0.25, 0.0, 0.1675], ["Si", 0.0, 0.75, 0.1675], ["Si", 0.25, 0.5, 0.1675], ["Si", 0.5, 0.25, 0.1675], ["Si", 0.75, 0.0, 0.1675], ["Si", 0.5, 0.75, 0.1675], ["Si", 0.75, 0.5, 0.1675], ["Si", 0.125, 0.125, 0.1256], ["Si", 0.375, 0.375, 0.1256], ["Si", 0.125, 0.625, 0.1256], ["Si", 0.375, 0.875, 0.1256], ["Si", 0.625, 0.125, 0.1256], ["Si", 0.875, 0.375, 0.1256], ["Si", 0.625, 0.625, 0.1256], ["Si", 0.875, 0.875, 0.1256], ["Si", 0.0062, 0.9915, 0.0834], ["Si", 0.2477, 0.2576, 0.0835], ["Si", 0.9996, 0.4977, 0.0833], ["Si", 0.2527, 0.7513, 0.0834], ["Si", 0.5005, 0.0032, 0.0818], ["Si", 0.751, 0.2467, 0.0805], ["Si", 0.5073, 0.4933, 0.0833], ["Si", 0.7447, 0.7523, 0.0848], ["Si", 0.1278, 0.3836, 0.0386], ["Si", 0.377, 0.1384, 0.0416], ["Si", 0.14, 0.8771, 0.0377], ["Si", 0.3823, 0.6243, 0.0453], ["Si", 0.6317, 0.3779, 0.035], ["Si", 0.8761, 0.1088, 0.0417], ["Si", 0.6251, 0.8753, 0.0396], ["Si", 0.8637, 0.6194, 0.045], ["Si", 0.0217, 0.2214, 0.0059], ["Si", 0.245, 0.0399, 0.9959], ["Si", 0.983, 0.7546, 0.0087], ["Si", 0.2738, 0.5049, 0.9984], ["Si", 0.4685, 0.2861, 0.9969], ["Si", 0.7789, 0.9586, 0.9959], ["Si", 0.5149, 0.7299, 0.0011], ["Si", 0.7317, 0.5324, 0.9927], ["Ga", 0.8904, 0.8313, 0.7509], ["O", 0.6025, 0.3387, 0.6001], ["O", 0.3668, 0.9496, 0.601], ["Ga", 0.8048, 0.9586, 0.5684], ["O", 0.2542, 0.7596, 0.6828], ["O", 0.9325, 0.9764, 0.7818], ["O", 0.5917, 0.4447, 0.881], ["Ga", 0.0902, 0.9598, 0.5686], ["Ga", 0.5954, 0.2895, 0.9019], ["O", 0.9217, 0.2721, 0.9747], ["N", 0.1059, 0.5647, 0.5327], ["Ga", 0.0085, 0.6841, 0.5633], ["O", 0.4117, 0.1077, 0.8], ["Ga", 0.4902, 0.3332, 0.5562], ["O", 0.4833, 0.6375, 0.6475], ["Ga", 0.7461, 0.869, 0.9026], ["O", 0.4542, 0.8818, 0.8372], ["Ga", 0.0959, 0.0334, 0.8], ["Ga", 0.5496, 0.2567, 0.6477], ["O", 0.8229, 0.927, 0.6277], ["Ga", 0.1855, 0.3375, 0.79], ["Ga", 0.0035, 0.4981, 0.8624], ["O", 0.9779, 0.0821, 0.8838], ["Ga", 0.7992, 0.0825, 0.773], ["Ga", 0.5587, 0.1075, 0.5179], ["Ga", 0.7979, 0.0456, 0.667], ["O", 0.2823, 0.2497, 0.7474], ["Ga", 0.3667, 0.6162, 0.6885], ["O", 0.5185, 0.6406, 0.8119], ["O", 0.7799, 0.5325, 0.6074], ["O", 0.4498, 0.0361, 0.7145], ["N", 0.1391, 0.9063, 0.8409], ["O", 0.9393, 0.142, 0.6757], ["Ga", 0.4532, 0.6274, 0.5818], ["O", 0.9462, 0.0383, 0.5579], ["O", 0.0483, 0.2765, 0.5254], ["Ga", 0.9294, 0.803, 0.6481], ["O", 0.3272, 0.0243, 0.9536], ["Ga", 0.2347, 0.711, 0.5144], ["O", 0.8379, 0.5621, 0.854], ["O", 0.1596, 0.8447, 0.9269], ["Ga", 0.2158, 0.4986, 0.5738], ["Ga", 0.5396, 0.9273, 0.5917], ["O", 0.4387, 0.7838, 0.962], ["O", 0.0733, 0.6529, 0.8734], ["O", 0.7878, 0.2984, 0.4536], ["O", 0.8534, 0.7634, 0.5623], ["Ga", 0.163, 0.8889, 0.7082], ["Ga", 0.0212, 0.2449, 0.5805], ["O", 0.6075, 0.2799, 0.5177], ["Ga", 0.5629, 0.4156, 0.7276], ["O", 0.218, 0.4801, 0.7517], ["Ga", 0.0762, 0.2262, 0.8686], ["O", 0.2256, 0.0244, 0.6789], ["Ga", 0.8122, 0.1202, 0.8731], ["O", 0.6966, 0.1831, 0.6664], ["O", 0.4601, 0.3358, 0.69], ["O", 0.2004, 0.052, 0.5369], ["Ga", 0.3776, 0.5464, 0.7887], ["O", 0.7915, 0.1926, 0.8206], ["O", 0.7727, 0.7086, 0.6676], ["Ga", 0.0097, 0.7843, 0.84], ["Ga", 0.7457, 0.326, 0.7881], ["N", 0.0096, 0.3618, 0.8938], ["Ga", 0.8785, 0.3561, 0.9304], ["O", 0.5576, 0.9312, 0.6506], ["Ga", 0.9934, 0.4365, 0.5109], ["O", 0.7285, 0.9666, 0.9483], ["Ga", 0.4511, 0.2669, 0.818], ["Ga", 0.5446, 0.0306, 0.8331], ["Ga", 0.1198, 0.1413, 0.4955], ["O", 0.7662, 0.9704, 0.7183], ["O", 0.0254, 0.039, 0.4651], ["O", 0.0866, 0.8919, 0.6231], ["O", 0.8202, 0.4337, 0.5286], ["O", 0.5568, 0.7977, 0.7184], ["O", 0.8106, 0.2327, 0.744], ["O", 0.7574, 0.2413, 0.9078], ["O", 0.367, 0.3919, 0.9854], ["O", 0.4191, 0.181, 0.5471], ["O", 0.2477, 0.588, 0.9575], ["Ga", 0.5854, 0.6825, 0.7597], ["O", 0.2499, 0.4992, 0.6707], ["Ga", 0.8298, 0.2878, 0.6897], ["O", 0.413, 0.1635, 0.6319], ["N", 0.574, 0.5015, 0.4638], ["O", 0.8638, 0.8762, 0.438], ["O", 0.1462, 0.2905, 0.6802], ["O", 0.0234, 0.6671, 0.6241], ["O", 0.4953, 0.2338, 0.9487], ["Ga", 0.5536, 0.6437, 0.495], ["O", 0.5934, 0.7605, 0.5959], ["O", 0.9296, 0.4372, 0.6776], ["O", 0.6219, 0.6349, 0.9839], ["Ga", 0.8326, 0.6103, 0.7989], ["N", 0.9798, 0.7085, 0.7869], ["O", 0.7453, 0.7386, 0.7716], ["O", 0.6749, 0.7446, 0.4703], ["O", 0.0702, 0.4668, 0.8111], ["O", 0.2026, 0.9709, 0.7574], ["O", 0.6977, 0.4199, 0.6905], ["O", 0.9946, 0.8385, 0.7026], ["O", 0.1206, 0.8044, 0.5456], ["Ga", 0.5115, 0.7318, 0.8603], ["O", 0.126, 0.1289, 0.9845], ["Ga", 0.5994, 0.7622, 0.6602], ["O", 0.9634, 0.4663, 0.4581], ["O", 0.2203, 0.2269, 0.4626], ["Ga", 0.0259, 0.7346, 0.9212], ["Ga", 0.7233, 0.6624, 0.575], ["Ga", 0.6972, 0.3967, 0.4866], ["Ga", 0.0888, 0.436, 0.6563], ["Ga", 0.3979, 0.0129, 0.659], ["N", 0.6447, 0.0079, 0.5564], ["O", 0.406, 0.6895, 0.5265], ["Ga", 0.3081, 0.1053, 0.581], ["O", 0.3414, 0.3968, 0.8162], ["O", 0.4927, 0.0237, 0.4738], ["O", 0.8921, 0.8607, 0.9891], ["N", 0.4682, 0.5629, 0.7366], ["O", 0.2774, 0.6514, 0.5963], ["Ga", 0.7645, 0.3784, 0.5809], ["O", 0.7655, 0.4827, 0.7723], ["Ga", 0.3314, 0.0895, 0.7515], ["O", 0.1236, 0.6195, 0.4281], ["O", 0.8725, 0.2719, 0.603], ["O", 0.3828, 0.458, 0.569], ["O", 0.1417, 0.1436, 0.6056], ["Ga", 0.2873, 0.8119, 0.8359], ["O", 0.3787, 0.3758, 0.4307], ["O", 0.0112, 0.6647, 0.9696], ["O", 0.2154, 0.135, 0.8929], ["O", 0.9084, 0.8209, 0.8884], ["Ga", 0.1277, 0.9872, 0.8946], ["O", 0.6038, 0.5768, 0.5472], ["O", 0.7026, 0.9886, 0.8643], ["Ga", 0.7944, 0.539, 0.6644], ["O", 0.654, 0.7237, 0.8904], ["Ga", 0.289, 0.3569, 0.7036], ["O", 0.6337, 0.1358, 0.4254], ["Ga", 0.712, 0.5534, 0.896], ["Ga", 0.3775, 0.1382, 0.9141], ["Ga", 0.12, 0.5997, 0.7798], ["O", 0.1059, 0.3988, 0.6012], ["Ga", 0.595, 0.9595, 0.7311], ["O", 0.2617, 0.7772, 0.4642], ["Ga", 0.1839, 0.7509, 0.6291], ["N", 0.107, 0.1996, 0.8123], ["Ga", 0.301, 0.7336, 0.9357], ["N", 0.7858, 0.4968, 0.9446], ["O", 0.5734, 0.3232, 0.7782], ["Ga", 0.1059, 0.1368, 0.6619], ["N", 0.4979, 0.1782, 0.869], ["O", 0.6398, 0.0161, 0.783], ["O", 0.3509, 0.7167, 0.8807], ["O", 0.2655, 0.6815, 0.7975]]}, "definitions": "The barrier for holes is the channel's valence edge less the insulator's, and that for electrons is the insulator's conduction edge less the channel's. By our own rule, the glass's valence edge passes over one filled level for every 20 anions, which in oxides usually puts it 0.2 to 0.7 eV under the highest, and with nitrogen can put it further. Its conduction edge passes over up to as many empty levels that are spread over fewer than ten atoms.", "notes_on_the_results": {"why_null": "Most of this design's stacks have no gap, so charge can cross their interfaces and pin the line-up. The mean barriers are left null, as are those of each stack with no gap."}, "run_times": ["r²SCAN and HSE06 on the channel's crystal in our DFT code (8 atoms): 26 s on 16 vCPUs (Intel Xeon).", "melt, quench and vibrations of the glass with PET-MAD, 6 runs (124 atoms): 2,705 to 3,780 s each on 4 vCPUs (AMD EPYC).", "r²SCAN relaxation of the glass in our DFT code, 6 runs (124 atoms): 162 to 2,187 s each on 16 vCPUs (AMD EPYC, Intel Xeon).", "levels of the glass in our DFT code, once with HSE06 and twice with dielectric-dependent PBE0, 6 runs (124 atoms): 413 to 1,172 s each on 16 vCPUs (AMD EPYC, Intel Xeon).", "melt and quench of the insulator on the channel with PET-MAD, 10 runs (244 atoms): 578 to 1,293 s each on 16 vCPUs (AMD EPYC, Intel Xeon).", "r²SCAN relaxation of the stack in our DFT code, 10 runs (244 atoms): 137 to 355 s each on 16 vCPUs (AMD EPYC, Intel Xeon)."]}